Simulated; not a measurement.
{"formula": "RbSm(CO3)2", "space_group": "C2/c", "property": "relaxed structure and formation energy", "method": {"name": "r²SCAN", "program": "our DFT code", "known_error": "On compounds of trivalent lanthanides with 4f in the core in our tests, it missed measured volumes by 1.5% and five formation enthalpies by 0.1 eV per atom on average. Its competing phases and elements may have used any of our builds. Put on one zero, their energies agreed within 0.13 meV per atom in nine of ten, but about one magnetic run in fifty ended in another state."}, "notes": ["A learned potential took the relaxation's first steps, and DFT finished it. No distortion of lower symmetry was looked for, except any that an order of spins or orbitals brings, so the crystal may be unstable against one.", "The hull is built from a list of measured and predicted phases of these elements, in the same method. Most of those were relaxed by a learned potential and then loosely by DFT, which in a few left the potential's cell as it was.", "A label such as O1 counts that element's sites, in the structure's order.", "Our list of phases has no other structure of this formula, so none was compared.", "Sm is calculated as trivalent, with its 4f electrons held in the core, so their moment and levels are left out. Its PAW file is pslibrary's, regenerated with an added f projector that was set by agreement with VASP.", "Holding 4f in the core leaves false steps in formation energy from one lanthanide to the next. In our tests against measurement, and relative to La₂O₃, the sesquioxides in plain r²SCAN are bound too weakly by 0.4 eV for each Pr, 0.25 for Nd and 0.1 for Sm, and too strongly by up to 0.1 for Tb to Er and 0.2 for Tm. Gd's and Lu's, with 4f in the valence, are 0.15 and 0.2 too weak on that scale. The steps are smaller in alloys. The energy above the hull mostly cancels these steps. A frozen 4f shell overstates the lanthanides' contraction. In our r²SCAN tests against measured cells, insulators' volumes were typically 2% too large with Pr or Nd and 1 to 2% too small with Dy to Tm, against 0.5% too large with Y, La or Lu. Sm's empty 4f level may really lie below the conduction band, and narrow the gap.", "The gap in r²SCAN is usually too narrow, unless a real 4f level lies inside it."], "structure": {"cell": {"a": 8.803, "b": 9.589, "c": 7.154, "beta": 111.08}, "sites": [["Rb", "4e", 0, 0.1159, 0.25], ["Sm", "4e", 0, 0.5982, 0.25], ["C", "8f", 0.2279, 0.3786, 0.2531], ["O", "8f", 0.0865, 0.3829, 0.107], ["O", "8f", 0.1738, 0.2212, 0.73], ["O", "8f", 0.2407, 0.0212, 0.6198]], "relaxed_in": "r²SCAN", "before_relaxation": {"source": "a calculated one from the Materials Project", "space_group": "C2/c", "cell": {"a": 8.896, "b": 9.683, "c": 7.325, "beta": 111.44}, "sites": [["Rb", "4e", 0, 0.1142, 0.25], ["Sm", "4e", 0, 0.5959, 0.25], ["C", "8f", 0.2275, 0.3763, 0.248], ["O", "8f", 0.0857, 0.383, 0.103], ["O", "8f", 0.175, 0.2236, 0.7375], ["O", "8f", 0.2404, 0.0249, 0.6237]]}}, "values": {"formation_energy_eV_per_atom": -2.307, "energy_above_hull_meV_per_atom": 0, "band_gap_eV": 4.84, "gap_is_direct": true, "least_direct_gap_eV": 4.84, "density_g_per_cm3": 4.19, "volume_Å3_per_atom": 14.09, "magnetic_order_without_4f_moments": "none", "dimensions_of_bonding": 3, "is_polar": false, "nearest_neighbours_Å": {"C–O": 1.27, "Sm–O": 2.35, "Rb–O": 2.88}, "neighbours": {"Rb": "10 O at 2.88 to 3.37 Å [2 more O at 3.60 Å]", "Sm": "8 O at 2.35 to 2.54 Å", "C": "3 O (1 at 1.27, 1 at 1.28 and 1 at 1.31 Å)", "O1": "1 C at 1.31 Å, 2 Sm at 2.39 and 2.54 Å and 1 Rb at 2.96 Å", "O2": "1 C at 1.27 Å, 1 Sm at 2.35 Å and 2 Rb at 3.23 and 3.37 Å", "O3": "1 C at 1.28 Å, 1 Sm at 2.42 Å and 2 Rb at 2.88 and 2.92 Å"}, "shortest_distances_of_other_pairs_Å": {"Rb–C": 3.22}, "lowest_mixture_of_other_formulas": [{"formula": "Sm2(CO3)3", "space_group": "I2_13", "share_of_atoms": 0.7, "formation_energy_eV_per_atom": -2.438, "structure_is_by_analogy": true}, {"formula": "Rb2CO3", "space_group": "P2_1/c", "share_of_atoms": 0.3, "formation_energy_eV_per_atom": -1.885, "structure_is_from": "the Materials Project"}], "energy_above_that_mixture_meV_per_atom": -35}, "notes_on_the_results": {"notes": ["Through its 8 O, Sm shares edges with 2 Sm and 2 C, and corners with 4 C. Through its 3 O, C shares an edge with 1 Sm, and corners with 2 Sm. That count leaves out Rb.", "The formation energy is relative to bcc Rb, rhombohedral Sm, graphite and O₂ molecules.", "The relaxed crystal is itself among the listed phases, one from the Materials Project, and the Materials Project or the COD lists a sample in its space group.", "No moments survive from a start with parallel spins.", "The band gap is direct, at the zone-boundary point k = (0, 1, 0). Here k is in the reciprocal axes of the conventional cell."]}, "run_times": {"relaxation_and_ground_state": ["The learned potential PET-OMat, first guess at the structure, which DFT may not use (20 atoms): 8 s on 4 vCPUs (AMD EPYC).", "Our DFT code, r²SCAN single point (20 atoms, 45 k-points, spin-polarised): 17 s on 4 vCPUs (AMD EPYC).", "Our DFT code, r²SCAN single point (20 atoms, 144 k-points): 8 s on 16 vCPUs (AMD EPYC).", "Our DFT code, r²SCAN relaxation (20 atoms, 45 k-points, 6 steps): 8 s on 16 vCPUs (AMD EPYC).", "Our DFT code, r²SCAN single point with band energies, 2 runs (20 atoms, 45 k-points): 9 s (bands at 29 k-points) and 12 s (bands at 106 k-points) on 16 vCPUs (AMD EPYC).", "Our DFT code, r²SCAN single point with band energies (20 atoms, 45 k-points, bands at 16 k-points): 15 s on 4 vCPUs (AMD EPYC).", "Together these used 13 vCPU-minutes."]}}